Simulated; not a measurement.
{"formula": "Mg14GaBi", "space_group": "Amm2", "property": "orbital make-up of the electronic states", "method": {"name": "r²SCAN, with Löwdin's projections of the states", "program": "our DFT code", "known_error": "In our tests on 61 crystals, our DFT code and VASP agreed within 0.05 eV on a centre and 1 point on a share nine times in ten, but another choice of orbitals often changes a share by 10 to 60% of itself, and typically moves a centre by 0.1 eV, or by 0.3 for an early metal's d and 0.7 for a metal's p."}, "notes": ["Our DFT code projects the states on free atoms' orbitals, made orthogonal by Löwdin's method, and our own script averages over energy, so counts and shares are approximate.", "A shell's centre is the mean energy of the middle 80% of its filled states, over all its element's atoms, and its marks are the means around their 10% and 90% points. Its count includes its share of the bonds, so a formally empty shell has one too.", "Energies are from the Fermi level, and states are counted down to −17 eV. A shell may have gaps between its marks, so its centre is a mean and needn't be a level. Weight in a distant band can pull a mark far out, and the centre too.", "Densities of states are of both spins, and are converged to about 5%, except beside narrow peaks and in dips. Those at the Fermi level are averaged over about 0.1 eV, so beside a steep edge they take in its tail.", "These states are calculated without spin–orbit coupling, which would split Bi 6p."], "caution": "Some of these results are doubtful; see the notes after them.", "values": {"filled_shells": {"Ga 4s": {"electrons_per_atom": 1.8, "centre_eV": -5.81, "lower_mark_eV": -7.6, "upper_mark_eV": -1.6}, "Ga 4p": {"electrons_per_atom": 3.1, "centre_eV": -2.78, "lower_mark_eV": -6.1, "upper_mark_eV": -0.7}, "Bi 6s": {"electrons_per_atom": 1.9, "centre_eV": -11.45, "lower_mark_eV": -12.0, "upper_mark_eV": -5.3}, "Bi 6p": {"electrons_per_atom": 4.3, "centre_eV": -3.43, "lower_mark_eV": -6.0, "upper_mark_eV": -1.1}}, "states_at_the_fermi_level_per_eV_per_atom": 0.34, "mean_states_per_eV_per_atom_in_ranges_from_the_fermi_level": {"−1.5 to 0 eV": 0.36, "−0.3 to 0 eV": 0.36, "0 to 0.3 eV": 0.38, "0 to 1.5 eV": 0.43}, "shares_at_the_fermi_level_percent": {"Ga 4p": 8, "Bi 6p": 5, "Ga 4s": 1, "Bi 6s": 1, "the rest": 86}, "states_at_the_fermi_level_per_eV_per_atom_of_its_element": {"Ga 4s": 0.066, "Ga 4p": 0.43, "Bi 6s": 0.036, "Bi 6p": 0.25}}, "structure": {"cell": {"a": 10.288, "b": 6.432, "c": 10.945}, "sites": [["Mg", "2a", 0, 0, 0], ["Mg", "2a", 0, 0, 0.4989], ["Mg", "4c", 0.2449, 0, 0.6703], ["Mg", "4c", 0.2532, 0, 0.1678], ["Mg", "4d", 0, 0.2486, 0.2506], ["Mg", "4e", 0.5, 0.2489, 0.7507], ["Mg", "8f", 0.252, 0.2439, 0.9183], ["Ga", "2b", 0.5, 0, 0.0049], ["Bi", "2b", 0.5, 0, 0.503]], "relaxed_in": "r²SCAN", "starting_structure": "a calculated one from the Alexandria database"}, "ground_state": {"method": "r²SCAN", "program": "our DFT code", "energy_above_hull_meV_per_atom": 67, "magnetic_order": "none"}, "notes_on_the_results": {"notes": ["Within 1.5 eV of the Fermi level the density of states, per eV and atom and averaged over about 0.1 eV, is highest (0.50) at +0.50 eV. Within 1.5 eV of the Fermi level it is lowest (0.34) at the Fermi level.", "The rest of the states lies in shells that aren't named, such as most elements' outer s, or in no orbital, as between the atoms. At the Fermi level it is so large that the named shells are a poor description. Most metals' empty p shells aren't projected on, so their neighbours' counts and shares take in part of that weight.", "The remaining notes are on the crystal's structure and ground state.", "Another structure of this formula, one from the Materials Project in space group P-6m2, lies 12 meV per atom below the crystal."]}, "run_times": {"this_property": ["Our DFT code, r²SCAN single point with density of states (16 atoms, 196 k-points, 1,008-point k-mesh for the density of states): 79 s on 16 vCPUs (Intel Xeon)."]}}